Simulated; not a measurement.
{"formula": "TiPd3Zn2", "space_group": "P4/mmm", "property": "electric field gradients and quadrupole couplings", "method": {"name": "r²SCAN", "program": "our DFT code", "known_error": "In our tests on 74 crystals, none a known magnet or with a U, 83 quadrupole couplings lay typically 10% from the measured ones, but small ones can be far off, and in four salts with nearly degenerate d orbitals Fe's Mössbauer splittings were mostly 1.6 to 3 times too large."}, "notes": ["The gradients are for atoms at rest. Vzz is the tensor's principal value of largest size. A coupling is the size of eQVzz/h, for the isotope's tabulated quadrupole moment Q (Stone, IAEA, INDC(NDS)-0833, 2021). A site's number counts its element's sites in the structure's order.", "The gradients are those of the magnetic state, whose order, uneven filling of the orbitals or slight distortion can give a site a gradient or an asymmetry that the structure's symmetry forbids. Where it makes a site's atoms differ, the largest is given. An NQR line leaves out the hyperfine field of that order, which would split it.", "The remaining notes are on the crystal's structure and ground state.", "r²SCAN can give a metal moments that are too large, or that the real one lacks, and can choose the wrong order."], "caution": "Some of these results are doubtful; see the notes after them.", "values": {"sites": {"Ti": {"Vzz_1e21_V_per_m2": 0.36, "asymmetry": 0.0, "isotope": "49Ti", "quadrupole_coupling_size_MHz": 2.18, "highest_NQR_line_MHz": 0.467}, "Pd1": {"Vzz_1e21_V_per_m2": 2.28, "asymmetry": 0.0, "isotope": "105Pd", "quadrupole_coupling_size_MHz": 36.5, "highest_NQR_line_MHz": 10.9}, "Pd2": {"Vzz_1e21_V_per_m2": 1.12, "asymmetry": 0.0, "isotope": "105Pd", "quadrupole_coupling_size_MHz": 17.9, "highest_NQR_line_MHz": 5.38}, "Zn": {"Vzz_1e21_V_per_m2": -0.92, "asymmetry": 0.0, "Vzz_axis": "along c", "isotope": "67Zn", "quadrupole_coupling_size_MHz": 2.72, "highest_NQR_line_MHz": 0.815}}}, "structure": {"cell": {"a": 2.879, "c": 10.441}, "sites": [["Ti", "1a", 0, 0, 0], ["Pd", "1d", 0.5, 0.5, 0.5], ["Pd", "2h", 0.5, 0.5, 0.1788], ["Zn", "2g", 0, 0, 0.34]], "relaxed_in": "r²SCAN", "starting_structure": "a calculated one from the Alexandria database"}, "ground_state": {"method": "r²SCAN", "program": "our DFT code", "energy_above_hull_meV_per_atom": 25, "magnetic_order": "ferromagnetic", "kind_of_order_is_decided_in_this_method": false}, "notes_on_the_results": {"notes": ["The gradient at Pd1 and Pd2 is what is left of large parts that cancel. In our repeats of gradients over 0.3 × 10²¹ V/m² that passed our other checks, our DFT code's and VASP's sizes differed by over a quarter at 3 of 36 sites of Pd and 12 of 55 of Pt.", "At Ti, Pd1 and Pd2, a coarser mesh of k-points may change the gradient by up to a quarter, or by 0.04 × 10²¹ V/m² where it is small.", "The remaining notes are on the crystal's structure and ground state.", "The magnetic order is undecided, since the lowest states are too close to rank with confidence."]}, "run_times": {"this_property": ["Our DFT code, r²SCAN single point with electric field gradients, 2 runs (6 atoms, spin-polarised): 34 s (2,048 k-points) and 57 s (4,500 k-points) on 16 vCPUs (Intel Xeon)."]}}